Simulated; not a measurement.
{"material": "amorphous SiO₂/largely crystalline HfO₂ with an oxide layer of 75% Ga and 25% Mo", "family": "dipole layers between amorphous silica and largely crystalline hafnia", "design": {"dopant": "Mo", "codopant": "Ga", "share": 75}, "added_cations_1e14_per_cm2": {"Ga": 5.44, "Mo": 1.81}, "method": "Learned potentials made this structure. NEP89 quenched the two films, and PET-MAD relaxed them, and then, with every mass set to 25 u, melted the middle of the stack at 5000 K, held it at 3200 K for 4.5 ps, cooled it to 1400 K in 9 ps and then to 100 K, and relaxed it. r²SCAN at 500 eV (PAW, Γ point, dipole correction) then relaxed it for up to 12 steps, towards 0.12 eV/Å. Atoms tagged 0 stayed where the potentials put them, and those tagged 2 moved as one body. The undoped stacks' and crystalline oxides' values were calculated beforehand in the DFT code, with the same PAW files. A threshold shift is the vacuum step of a blank, which is the same stack with a layer of HfO₂, less this stack's.", "check_against_measurements": "This method missed its check: for six elements, differences between mean shifts were 0.32 V off, where 0.25 was allowed and predicting no change gives 0.44. That supports a large change's direction, and not its size. The other quantities are unchecked. No measured shift was compared for Ga. No measured shift was compared for Mo.", "limits": "There is no silicon channel, gate metal or fixed charge, and the layer was put at the interface by hand. The potentials have no explicit long-range electrostatics. PET-MAD's energies favour large dipoles more than r²SCAN's do, so it probably exaggerates differences between layers. The slab's free faces can set its gap. The melt's height is fixed by an assumed volume for each oxide, which the added thickness mostly repeats.", "note": "This is one small glass. Its step scatters from glass to glass by 0.6 to 1.2 V, depending on the layer, so only the mean of many is a prediction. A state's shares are as the DFT code divides it among the atoms, and another division would give other shares.", "zero_of_the_shifts": "The blank only adds HfO₂ to HfO₂, which should shift nothing, yet its vacuum step lies 0.26 ± 0.05 V from that of the stack with no layer, for an unknown cause. So the zero of these shifts is unsure by about that much, and those from the blank were mostly more negative than the measured ones.", "threshold_shift_of_all_cells_V": {"mean": 0.204, "standard_error": 0.068, "cells": 126, "mean_from_the_stack_with_no_layer": 0.467}, "r2SCAN": {"vacuum_step_hafnia_less_silica_eV": -1.369, "slab_gap_eV": 2.111, "highest_filled_state_shares": {"O": 0.94, "Si": 0.01, "Hf": 0.03, "Mo": 0.0, "Ga": 0.02}, "lowest_empty_state_shares": {"O": 0.4, "Si": 0.0, "Hf": 0.03, "Mo": 0.55, "Ga": 0.01}, "threshold_shift_V": 0.279, "largest_force_left_eV_per_angstrom": 0.318, "dopants": {"Ga": {"effective_coordination_number": 3.78, "oxygen_bond_angstrom": 1.849, "share_of_its_oxygens_on_Si": 0.26, "share_of_its_oxygens_on_Hf": 0.65}, "Mo": {"effective_coordination_number": 3.94, "oxygen_bond_angstrom": 1.771, "share_of_its_oxygens_on_Si": 0.25, "share_of_its_oxygens_on_Hf": 0.5}}, "Si_O_Si_bridges": 43, "oxygens_on_one_Si": 10, "O_O_bonds": 0}, "structure_from_the_learned_potentials": {"cell_angstrom": [10.5, 10.5, 29.0], "elements": "O O O Si O O Si Si O O O O O O Si O O Si Si O O O Si O O Si Si Si Si O O O Si Si O O O O O O O O O Si O Si O O O O O O Si Si Si O Si O Si O Si O O Si O Si Si O O O O O O O Hf Hf O O O Hf O O O Hf O Hf Hf O O O O Hf O Hf O O Hf O Hf O Hf O O Hf O Hf O O O O O O Hf O O O O Hf Hf Hf O O O O O Hf O Hf O O O Hf Hf Hf O O Hf O Hf O O O O O Mo Ga Ga O O O Ga O O O O Ga Ga O O O O Mo O O O O Ga", "tags": "01010100010011000111100111110000001010000111001100110011100000001111001121211112211112222111111121111222212212222111221122211112121121122122112111111111111111111111111", "positions_angstrom": [[1.491, 1.993, 8.68], [2.484, 4.481, 10.104], [9.067, 2.102, 5.175], [2.38, 0.088, 12.223], [9.126, 8.83, 7.332], [2.785, 6.249, 12.602], [10.117, 4.784, 8.056], [3.852, 3.66, 6.344], [1.049, 8.034, 7.399], [5.335, 8.745, 9.839], [8.272, 7.332, 5.332], [5.706, 0.946, 7.902], [7.194, 2.224, 9.549], [0.252, 10.151, 8.812], [5.2, 6.271, 6.958], [8.322, 10.027, 5.137], [3.523, 3.583, 7.904], [1.043, 0.765, 9.619], [2.715, 4.841, 13.388], [10.119, 3.719, 12.092], [9.538, 8.914, 11.923], [2.605, 4.09, 5.431], [10.39, 8.672, 8.335], [0.112, 1.76, 10.585], [9.463, 6.218, 11.62], [6.518, 3.324, 10.52], [6.713, 9.068, 10.638], [9.263, 4.688, 11.18], [1.323, 4.971, 5.806], [8.034, 4.657, 5.528], [4.728, 7.453, 5.952], [4.507, 6.543, 8.406], [7.152, 0.854, 8.653], [3.943, 8.838, 6.248], [3.15, 7.652, 10.381], [4.949, 4.838, 6.254], [10.122, 4.548, 9.666], [9.481, 3.463, 7.352], [6.614, 1.457, 5.456], [8.233, 0.871, 7.434], [0.058, 4.29, 5.066], [7.438, 10.148, 9.646], [5.807, 2.664, 11.849], [4.118, 7.982, 9.105], [1.112, 4.947, 7.434], [1.286, 8.006, 5.786], [7.717, 4.337, 10.939], [3.738, 2.318, 10.341], [4.82, 10.1, 5.821], [6.773, 6.34, 7.219], [5.34, 4.203, 9.773], [10.122, 7.724, 9.606], [9.26, 3.594, 5.735], [5.319, 1.043, 6.311], [3.794, 3.722, 9.475], [2.581, 0.04, 16.497], [4.206, 2.345, 11.904], [9.29, 6.03, 7.417], [9.034, 8.709, 5.708], [0.013, 8.662, 5.058], [8.076, 6.075, 6.335], [2.578, 8.879, 5.398], [1.52, 6.485, 5.309], [8.101, 0.973, 5.811], [7.63, 7.721, 10.541], [3.291, 7.656, 12.002], [9.2, 7.692, 10.952], [2.632, 9.007, 12.623], [3.565, 8.89, 7.827], [4.25, 2.17, 5.915], [3.788, 0.909, 12.513], [5.105, 9.687, 14.836], [6.855, 5.332, 23.235], [8.74, 1.278, 12.96], [4.143, 5.569, 23.335], [4.47, 8.929, 19.623], [2.376, 5.583, 18.118], [7.75, 2.201, 17.732], [9.984, 6.643, 15.889], [4.259, 1.666, 23.375], [8.167, 0.218, 23.377], [1.219, 0.889, 12.987], [3.032, 0.843, 19.276], [9.477, 8.928, 19.577], [0.902, 3.958, 16.376], [6.924, 7.26, 22.549], [1.361, 3.525, 21.766], [5.221, 7.282, 23.768], [10.441, 3.449, 23.354], [5.156, 7.052, 19.293], [0.431, 1.72, 18.274], [6.627, 7.134, 17.711], [9.745, 9.495, 14.792], [8.537, 9.9, 13.342], [8.215, 1.313, 21.011], [7.761, 8.616, 16.765], [9.517, 9.04, 23.17], [2.664, 6.659, 20.488], [3.935, 5.282, 19.569], [5.834, 3.372, 15.701], [8.99, 2.179, 19.294], [7.983, 8.018, 23.942], [8.27, 6.142, 21.404], [9.133, 5.069, 22.929], [5.65, 1.916, 21.942], [1.338, 3.577, 18.195], [2.673, 2.076, 22.293], [4.853, 5.356, 21.52], [0.02, 7.076, 19.639], [2.289, 4.982, 22.772], [2.938, 10.458, 23.534], [8.442, 8.973, 21.46], [6.345, 3.838, 21.787], [2.709, 8.662, 18.582], [3.311, 9.462, 21.227], [0.233, 1.902, 21.159], [10.216, 6.729, 23.415], [4.132, 8.896, 23.004], [7.14, 0.024, 17.338], [4.72, 1.747, 19.056], [4.59, 3.616, 23.85], [5.451, 10.477, 23.495], [7.978, 3.256, 22.833], [7.709, 5.52, 17.848], [7.926, 7.613, 19.192], [8.807, 5.575, 19.518], [2.398, 3.824, 20.007], [9.344, 1.761, 22.712], [8.562, 0.054, 18.777], [0.165, 0.312, 23.322], [5.373, 9.114, 17.653], [1.476, 10.431, 18.135], [6.787, 0.076, 21.869], [10.272, 4.885, 15.154], [7.83, 3.839, 20.241], [2.836, 7.31, 23.23], [1.646, 0.18, 21.801], [5.017, 5.39, 17.454], [1.253, 6.787, 22.023], [5.758, 8.73, 21.602], [0.642, 10.043, 20.041], [0.027, 5.09, 21.376], [0.795, 8.756, 22.138], [5.732, 0.177, 19.848], [4.434, 4.216, 16.286], [1.715, 7.129, 18.879], [1.13, 3.293, 9.931], [2.105, 0.042, 10.607], [6.67, 9.598, 12.164], [8.687, 3.756, 15.091], [10.292, 1.888, 12.415], [10.039, 4.035, 18.91], [7.539, 0.737, 15.543], [7.492, 8.076, 14.039], [3.441, 3.571, 12.69], [4.298, 10.19, 16.46], [7.682, 2.536, 15.858], [3.511, 3.13, 17.371], [5.303, 1.104, 17.244], [5.528, 7.075, 15.45], [1.205, 4.677, 13.797], [5.76, 8.177, 14.119], [5.128, 3.574, 19.78], [4.847, 7.605, 12.616], [3.582, 4.937, 14.856], [0.031, 8.998, 17.687], [9.593, 8.383, 16.162]]}, "structure_after_r2SCAN": {"cell_angstrom": [10.5, 10.5, 29.0], "elements": "O O O Si O O Si Si O O O O O O Si O O Si Si O O O Si O O Si Si Si Si O O O Si Si O O O O O O O O O Si O Si O O O O O O Si Si Si O Si O Si O Si O O Si O Si Si O O O O O O O Hf Hf O O O Hf O O O Hf O Hf Hf O O O O Hf O Hf O O Hf O Hf O Hf O O Hf O Hf O O O O O O Hf O O O O Hf Hf Hf O O O O O Hf O Hf O O O Hf Hf Hf O O Hf O Hf O O O O O Mo Ga Ga O O O Ga O O O O Ga Ga O O O O Mo O O O O Ga", "tags": "01010100010011000111100111110000001010000111001100110011100000001111001121211112211112222111111121111222212212222111221122211112121121122122112111111111111111111111111", "positions_angstrom": [[1.491, 1.993, 8.68], [2.563, 4.439, 10.141], [9.067, 2.102, 5.175], [2.497, -0.028, 12.189], [9.126, 8.83, 7.332], [2.629, 6.112, 12.571], [10.117, 4.784, 8.056], [3.852, 3.66, 6.344], [1.049, 8.034, 7.399], [5.274, 8.734, 9.851], [8.272, 7.332, 5.332], [5.706, 0.946, 7.902], [7.305, 2.274, 9.433], [0.23, 10.158, 8.869], [5.2, 6.271, 6.958], [8.322, 10.027, 5.137], [3.523, 3.583, 7.904], [1.081, 0.765, 9.648], [2.732, 4.598, 13.174], [9.664, 3.698, 12.272], [9.48, 8.932, 11.85], [2.605, 4.09, 5.431], [10.39, 8.672, 8.335], [0.281, 1.846, 10.693], [9.46, 6.226, 11.586], [6.574, 3.322, 10.407], [6.68, 9.024, 10.603], [9.184, 4.713, 11.153], [1.323, 4.971, 5.806], [8.034, 4.657, 5.528], [4.728, 7.453, 5.952], [4.507, 6.543, 8.406], [7.152, 0.854, 8.653], [3.943, 8.838, 6.248], [3.076, 7.551, 10.317], [4.949, 4.838, 6.254], [10.15, 4.512, 9.689], [9.481, 3.463, 7.352], [6.614, 1.457, 5.456], [8.233, 0.871, 7.434], [0.058, 4.29, 5.066], [7.384, 10.167, 9.671], [5.973, 2.509, 11.696], [4.082, 7.962, 9.096], [1.112, 4.947, 7.434], [1.286, 8.006, 5.786], [7.663, 4.473, 10.736], [3.83, 2.222, 10.244], [4.82, 10.1, 5.821], [6.773, 6.34, 7.219], [5.36, 4.176, 9.718], [10.12, 7.693, 9.576], [9.26, 3.594, 5.735], [5.319, 1.043, 6.311], [3.838, 3.667, 9.461], [2.466, -0.575, 16.052], [4.37, 2.211, 11.786], [9.29, 6.03, 7.417], [9.034, 8.709, 5.708], [0.013, 8.662, 5.058], [8.076, 6.075, 6.335], [2.578, 8.879, 5.398], [1.52, 6.485, 5.309], [8.101, 0.973, 5.811], [7.615, 7.697, 10.442], [3.262, 7.47, 11.932], [9.177, 7.696, 10.908], [2.747, 8.88, 12.562], [3.565, 8.89, 7.827], [4.25, 2.17, 5.915], [3.919, 0.797, 12.412], [5.158, 9.194, 14.572], [6.674, 4.756, 22.801], [8.937, 1.172, 13.0], [3.962, 4.994, 22.901], [4.316, 8.371, 19.207], [2.222, 5.037, 17.664], [7.63, 1.626, 17.331], [9.882, 6.179, 15.176], [4.078, 1.091, 22.941], [7.986, -0.358, 22.943], [1.376, 0.769, 13.009], [2.916, 0.216, 18.8], [9.346, 8.341, 19.183], [0.622, 3.506, 15.88], [6.743, 6.684, 22.115], [1.18, 2.95, 21.332], [5.04, 6.706, 23.334], [10.259, 2.874, 22.92], [5.007, 6.508, 18.883], [0.331, 1.163, 17.795], [6.494, 6.577, 17.319], [9.689, 9.258, 14.694], [8.443, 9.856, 13.341], [8.044, 0.724, 20.58], [7.664, 8.095, 16.363], [9.336, 8.464, 22.736], [2.496, 6.107, 20.051], [3.748, 4.715, 19.159], [5.616, 2.866, 15.268], [8.902, 1.599, 18.897], [7.802, 7.442, 23.508], [8.089, 5.566, 20.97], [8.952, 4.493, 22.495], [5.469, 1.34, 21.508], [1.157, 3.063, 17.659], [2.492, 1.5, 21.859], [4.672, 4.781, 21.086], [-0.106, 6.497, 19.304], [2.108, 4.406, 22.338], [2.756, 9.883, 23.1], [8.261, 8.397, 21.026], [6.164, 3.262, 21.353], [2.581, 8.094, 18.159], [3.136, 8.907, 20.802], [0.032, 1.342, 20.706], [10.035, 6.153, 22.981], [3.951, 8.32, 22.57], [7.038, -0.504, 16.924], [4.569, 1.185, 18.671], [4.409, 3.041, 23.416], [5.27, 9.901, 23.061], [7.797, 2.681, 22.399], [7.571, 4.966, 17.448], [7.811, 7.061, 18.771], [8.673, 4.982, 19.113], [2.196, 3.266, 19.555], [9.163, 1.185, 22.278], [8.487, -0.518, 18.323], [-0.016, -0.264, 22.888], [5.28, 8.595, 17.281], [1.333, 9.856, 17.674], [6.606, -0.499, 21.435], [10.078, 4.392, 14.51], [7.696, 3.25, 19.821], [2.655, 6.734, 22.796], [1.465, -0.396, 21.367], [4.927, 4.783, 17.176], [1.071, 6.211, 21.589], [5.576, 8.155, 21.168], [0.513, 9.497, 19.597], [-0.167, 4.501, 20.946], [0.613, 8.18, 21.704], [5.6, -0.38, 19.44], [4.267, 3.726, 15.956], [1.544, 6.591, 18.422], [1.192, 3.32, 9.876], [2.148, -0.017, 10.583], [6.619, 9.489, 12.142], [8.423, 3.434, 14.84], [10.476, 1.85, 12.511], [9.893, 3.456, 18.484], [7.382, 0.296, 15.103], [7.569, 7.686, 13.658], [3.756, 3.523, 12.53], [4.194, 9.669, 16.099], [7.481, 2.116, 15.507], [3.308, 2.572, 16.939], [5.185, 0.585, 16.867], [5.635, 6.546, 15.162], [1.292, 3.964, 13.345], [5.856, 7.714, 13.865], [4.959, 3.012, 19.388], [4.855, 7.241, 12.38], [3.404, 4.721, 14.715], [-0.036, 8.28, 17.319], [9.491, 7.836, 15.746]]}, "run_times": ["melt and quench of 2 cells with the learned potential PET-MAD, 64 runs (167 atoms): 2,276 to 6,122 s each on 4 vCPUs (AMD EPYC, Intel Xeon).", "r²SCAN relaxation, 128 runs (167 atoms): 87 to 890 s each on 16 vCPUs (AMD EPYC, Intel Xeon).", "HSE06 single point, 4 runs (167 atoms): 673 to 1,024 s each on 16 vCPUs (AMD EPYC, Intel Xeon)."]}